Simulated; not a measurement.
{"formula": "AcSnSbO6", "space_group": "P-31c", "property": "Bader charges", "method": {"name": "r²SCAN, with Bader's analysis of the density", "program": "our DFT code", "known_error": "In our tests on over 100 crystals, our DFT code's and VASP's mean charges of an element differed by 0.01 e in the median, and by about 0.3 e at most, in perchlorates, where our DFT code's match a calculation with all the electrons."}, "notes": ["A Bader charge is not an oxidation state: in a salt it's usually smaller, and in an alloy it also counts how the atoms share the space.", "Our own script averages the atoms' charges, and gives any maximum of the density on a bond between two like atoms of a non-metal or metalloid to those atoms.", "The values leave out spin–orbit coupling.", "The remaining notes are on the crystal's structure and ground state.", "The gap in r²SCAN is typically 20 to 30% too narrow, by our tests."], "structure": {"cell": {"a": 5.369, "c": 10.786}, "sites": [["Ac", "2b", 0, 0, 0], ["Sn", "2c", "1/3", "2/3", 0.25], ["Sb", "2d", "2/3", "1/3", 0.25], ["O", "12i", 0.0105, 0.3793, 0.6457]], "relaxed_in": "r²SCAN", "starting_structure": "a calculated one from the Alexandria database"}, "values": {"mean_charges_e": {"Ac": 2.43, "Sn": 2.56, "Sb": 3.05, "O": -1.34}, "mean_basin_volumes_Å3": {"Ac": 22.9, "Sn": 10.0, "Sb": 9.0, "O": 15.5}}, "ground_state": {"method": "r²SCAN", "program": "our DFT code", "energy_above_hull_meV_per_atom": 0, "magnetic_order": "none"}, "run_times": {"this_property": ["Our DFT code, r²SCAN single point with Bader charges (18 atoms, 196 k-points): 24 s on 4 vCPUs (Intel Xeon)."]}}